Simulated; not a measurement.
{"title": "Diffusion of Pd through ZrB₂, by Zr vacancies", "series": ["Guests in ZrB₂, on the Zr site", "Pd in conducting borides, oxides and phosphides, on a metal's site"], "method": "Plane-wave PAW DFT in our DFT code, in a neutral periodic cell of the ideal crystal, of fixed size, at 0 K, with no zero-point energy or spin–orbit coupling. The learned potential PET-OMat-S 1.0 proposed starting structures, and gives none of the values. r²SCAN relaxed them with quicker settings: a 2×2×2 k-mesh, a smearing of 0.2 eV, coarser grids, larger cores for a host's late metals, and plane waves that fade out around 390 eV. r²SCAN's energies are single points at those structures, on a 5×5×5 mesh (interpolated from a coarser one) with that cutoff at 390 eV and a search for lower electronic and magnetic states, and are extrapolated from a smearing of 0.1 eV to none. PBEsol, RPBE and optB86b-vdW gave single points on the coarse mesh, with spin only where r²SCAN has moments and with those structures stretched to each one's own lattice, and take r²SCAN's correction for the mesh.", "search": "The potential found 12 forms and tried 81 paths between them. r²SCAN then made 21 relaxations, screened the saddles that could matter by single points, and made 10 climbing-image elastic bands, from bent starts. No saddle's vibrations were calculated. The search allows one vacancy, within 5.8 Å of the guest, and at most one host atom on a wrong site, so it leaves out clusters of vacancies. This is diffusion through the perfect lattice, while in a real film grain boundaries are often much faster.", "definitions": "The migration barrier is the highest saddle of the lowest path found on which the guest can travel without end, over the defect's lowest form. The pair has to travel as a whole, so the vacancy must also get round the guest, or leave it and come back. A binding energy is positive where the two attract. The activation energies are the highest saddle over the lone guest on its site, with and without the cost of making the vacancy, and hold at low temperature while few guests are paired. But where a vacancy costs less than the binding energy, most guests on these sites are paired in equilibrium, so the one with equilibrium vacancies counts from the pair, and equals the migration barrier. Clusters aren't allowed for. A guest that prefers another sort of site has to pay that difference too. A removed host atom goes to a reservoir at either of two limits. Each is where the host meets that pure element (hexagonal close-packed Zr; α-rhombohedral B) or, if that comes first, where the other element's vacancies cost nothing. Each method has its own limits, which are named as in r²SCAN. These are outer bounds, which ignore antisites, the host's other compounds and any that the guest would form. A relaxation volume is by how much the defect would swell the crystal at a fixed shape (which the bulk modulus also assumes), and directions are on the conventional cell's three axes.", "known_errors": "Against measurements, the main method's activation energies with equilibrium vacancies, taken at a pure element's chemical potential or midway between the two and not at these records' narrower limits, were 51% off on average (2.25 eV, and at worst 101% too high, for Mo in MoSi₂) for 10 cases in TiC, ZrC, NbC, NiAl, MoSi₂, TiSi₂, CoSi₂ and TiN, and 9 were too high. That misses our mark for the values. The other functionals erred alike. The cell's size and the search's limits explain a part. The rest, which wasn't tested, is probably that real samples are off stoichiometry, and diffuse by clusters of defects or along boundaries. So diffusion in a real film may be many decades faster. The barrier wasn't checked apart from the other terms. In tests, a final mesh 1.6 times as dense moved 9 barriers by 0.01 eV on average (0.4% of their size, and 0.03 eV at most), and 21 vacancies' formation energies by 0.03 eV on average (1.4% of their size, and 0.13 eV at most). Cells of twice the size moved 14 barriers by 0.09 eV on average (3.0% of their size, and 0.39 eV at most), and 12 vacancies' formation energies by 0.07 eV on average (2.3% of their size, and 0.29 eV at most). VASP in our DFT code's place moved 7 barriers by 0.01 eV on average (0.3% of their size, and 0.02 eV at most), and 4 vacancies' formation energies by 0.01 eV on average (0.3% of their size, and 0.02 eV at most). The search can miss a lower path or form. Of 53 routes that a test searched again, twice as hard and with other potentials, 4 ended with a saddle or a resting form over 0.1 eV lower, and 2 with one that much higher, by up to 23% of the barrier. Binding energies are less sure in proportion. The denser mesh moved 7 of them by 0.03 eV on average (9% of their size, and 0.06 eV at most), and the larger cells moved 10 by 0.04 eV (10%, and 0.14 eV at most).", "doubts": ["Some of these results are doubtful; see the notes after them."], "host": {"name": "ZrB₂", "structure": "AlB₂ type", "space_group": "P6/mmm (191)", "r²SCAN lattice constants, Å": [3.168, 3.168, 3.551], "r²SCAN bulk modulus, GPa": 243, "supercell": "192 sites, at least 12.67 Å from their images", "formation energy, eV per atom": {"r²SCAN": -1.07, "PBEsol": -1.08, "RPBE": -1.0, "optB86b-vdW": -1.05}, "r²SCAN mean Bader charges, e": {"Zr": 1.65, "B": -0.83}, "r²SCAN chemical potentials, in eV from the pure elements'": {"Zr-rich": {"Zr": 0.0, "B": -1.6}, "B-rich": {"Zr": -3.2, "B": 0.0}}}, "values": {"migration barrier, eV": {"r²SCAN": 4.35, "PBEsol": 4.59, "RPBE": 4.31, "optB86b-vdW": 4.42}, "vacancy's formation energy, eV": {"against pure Zr": {"r²SCAN": 5.22, "PBEsol": 5.71, "RPBE": 5.01, "optB86b-vdW": 5.39}, "Zr-rich": {"r²SCAN": 5.22, "PBEsol": 5.71, "RPBE": 5.01, "optB86b-vdW": 5.39}, "B-rich": {"r²SCAN": 2.02, "PBEsol": 2.47, "RPBE": 2.02, "optB86b-vdW": 2.24}}, "activation energy with equilibrium vacancies, eV": {"Zr-rich": {"r²SCAN": 9.41, "PBEsol": 10.08, "RPBE": 9.11, "optB86b-vdW": 9.58}, "B-rich": {"r²SCAN": 6.21, "PBEsol": 6.84, "RPBE": 6.12, "optB86b-vdW": 6.42}}, "binding energy of the lowest pair, eV": {"r²SCAN": 0.16, "PBEsol": 0.22, "RPBE": 0.21, "optB86b-vdW": 0.23}, "activation energy at a fixed concentration of vacancies, eV": {"r²SCAN": 4.19, "PBEsol": 4.37, "RPBE": 4.1, "optB86b-vdW": 4.19}, "r²SCAN binding energy of a pair 5.49 Å apart, partly with the quicker settings, eV": -0.29, "the path's highest hop that moves the guest": {"in which": "the guest moves 2.25 Å", "its top over the lowest pair, eV": {"r²SCAN": 1.08, "PBEsol": 1.3, "RPBE": 1.12, "optB86b-vdW": 1.2}}, "directions": "That barrier is for travel within the (0 0 1) plane or any equivalent. A vacancy that goes further than 5.8 Å from the guest wasn't tried, and might open more directions at that barrier.", "migration barrier in all three dimensions (an upper bound), eV": {"r²SCAN": 7.88, "PBEsol": 8.06, "RPBE": 7.55, "optB86b-vdW": 7.9}, "agreement": "r²SCAN, PBEsol, RPBE and optB86b-vdW put the migration barrier from 4.31 to 4.59 eV, a spread of 6% of r²SCAN's value."}, "rates": {"about": "Each is log₁₀ of a rate in s⁻¹, as ν exp(−E/kT) with that functional's energy. ν is 4.9 THz, the frequency in a sine-shaped well of the limiting hop's r²SCAN height, length and mass. That leaves out the entropy and the number of equivalent hops, which can add two or more decades, and an error of 0.1 eV is 0.75 decades at 400 °C.", "one pair's passages over the highest saddle": {"100 °C": {"r²SCAN": -46.0, "PBEsol": -49.3, "RPBE": -45.5, "optB86b-vdW": -47.0}, "400 °C": {"r²SCAN": -19.9, "PBEsol": -21.7, "RPBE": -19.6, "optB86b-vdW": -20.4}, "800 °C": {"r²SCAN": -7.7, "PBEsol": -8.9, "RPBE": -7.6, "optB86b-vdW": -8.1}}}, "the lowest form, in r²SCAN": {"form": "The guest is on a site of Zr, 0.46 Å from its centre. Empty site: Zr (2.7 Å from the guest).", "guest's nearest atoms' distances, Å": {"B": [2.31, 2.31, 2.32, 2.32, 2.58, 2.58, 2.61, 2.61, 2.86, 2.86, 2.87, 2.88], "Zr": [2.92, 2.95]}, "guest's Bader charge, e": 0.01, "guest's Bader volume, Å³": 15.7, "guest's moment, μB": 0.0, "relaxation volume, Å³": -4.7, "atoms around the guest (x y z from it, Å)": "B 1.34 -0.55 1.80; B 1.34 -0.55 -1.80; B -0.23 -1.45 1.80; B -0.23 -1.45 -1.80; B 1.33 1.28 1.80; B 1.33 1.28 -1.80; B -1.81 -0.52 1.80; B -1.81 -0.52 -1.81; B -0.25 2.21 1.80; B -0.25 2.21 -1.80; B -1.82 1.31 1.80; B -1.82 1.31 -1.80; Zr 2.90 0.35 0.00; Zr -1.78 -2.35 0.00; Zr 1.32 3.09 0.00; Zr -3.36 0.39 0.00"}, "the highest saddle, in r²SCAN": {"on a hop in which": "an atom of Zr moves 3.07 Å", "that atom's nearest atoms' distances, Å": {"B": [2.17, 2.17, 2.44, 2.44, 2.66, 2.66, 2.67, 2.67], "Pd": [2.69]}, "guest's nearest atoms' distances, Å": {"B": [2.26, 2.27, 2.41, 2.41, 2.43, 2.43, 2.81, 2.82, 2.83, 2.84], "Zr": [2.69, 2.74, 2.76]}, "guest's Bader charge, e": -0.3, "guest's Bader volume, Å³": 14.8, "guest's moment, μB": 0.0, "relaxation volume, Å³": 2.0, "atoms around the guest (x y z from it, Å)": "B 0.02 1.31 -1.84; B 0.02 1.31 1.85; B -1.55 0.36 -1.81; B -1.54 0.35 1.82; B 1.58 0.35 -1.81; B 1.58 0.35 1.82; Zr 0.01 -2.69 0.00; Zr -1.58 2.24 0.00; Zr 1.62 2.24 0.00; B -1.52 -1.51 -1.83; B -1.52 -1.51 1.83; B 1.56 -1.51 -1.82; B 1.56 -1.51 1.83; Zr -3.06 -0.60 0.00; Zr 3.09 -0.60 0.00; B 0.02 -2.40 -2.15; B 0.02 -2.40 2.16"}, "path": {"about": "Energies here are r²SCAN's with the quicker settings, over form A, which is the lowest with the final ones. These hops can be repeated without end, and each round advances the guest by 1.58 Å along [1 1 0] on average.", "forms": {"A": {"energy, eV": 0.0, "form": "The guest is on a site of Zr, 0.46 Å from its centre. Empty site: Zr (2.7 Å from the guest)."}}, "hops": [{"from": "A", "to": "A", "in which": "an atom of Zr moves 3.07 Å", "top, eV": 4.35}, {"from": "A", "to": "A", "in which": "the guest moves 2.25 Å", "top, eV": 1.1}]}, "notes_on_the_results": {"doubts": ["In r²SCAN the guest and a vacancy on the Zr sites still repel by 0.29 eV when 5.49 Å apart. If that comes from the cell's size, that site's solution, binding and activation energies are off by up to as much."]}, "run_times": ["r²SCAN relaxation of the perfect supercell, in our DFT code (192 atoms): 78 s on 16 vCPUs (AMD EPYC).", "r²SCAN single points at the full cutoff, on the fine mesh with a search for lower electronic states, and on the coarse mesh, in our DFT code, 2 runs (191 to 192 atoms): 706 to 953 s each on 16 vCPUs (AMD EPYC, Intel Xeon).", "single points in PBEsol, RPBE, optB86b-vdW, in our DFT code, 2 runs (191 to 192 atoms): 275 to 293 s each on 8 vCPUs (AMD EPYC, Intel Xeon).", "relaxations of a reference crystal or molecule in each functional, in our DFT code, 8 runs (1 to 36 atoms): 6 to 49 s each on 8 vCPUs (AMD EPYC, Intel Xeon).", "a search for forms and paths with the learned potential PET-OMat-S 1.0, which only proposes structures (191 atoms): 2,253 s on 8 vCPUs (AMD EPYC).", "a stretch of the search for the lowest path, which is many r²SCAN relaxations and elastic bands, in our DFT code (191 atoms): 426 s on one H100.", "r²SCAN single points at the full cutoff, on the fine mesh with a search for lower electronic states, and on the coarse mesh, in our DFT code, 5 runs (191 to 192 atoms): 33 to 50 s each on one H100.", "single points in PBEsol, RPBE, optB86b-vdW, in our DFT code, 2 runs (191 to 192 atoms): 14 to 31 s each on one H100.", "a search for single sites' forms with the learned potential PET-OMat-S 1.0, which only proposes structures, 2 runs (191 to 192 atoms): 148 to 496 s each on 4 vCPUs (AMD EPYC, Intel Xeon).", "r²SCAN relaxations of one site, in our DFT code, 2 runs (191 to 192 atoms): 77 to 349 s each on 8 vCPUs (AMD EPYC, AMD EPYC 9755)."]}